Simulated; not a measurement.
{"material": "amorphous Hf₆₁Ba₃₉ oxide", "nominal_atomic_percent": {"Ba": 14.94, "Hf": 23.37, "O": 61.69}, "how_its_cells_were_made": "The learned potential PET-MAD-S 1.6 cooled 6 melts of about 100 atoms (starting temperature 4400 to 4500 K) at 97 to 99 K/ps, with its pressure corrected to DFT's, to 45% of their starting temperature, and then to 300 K in a few ps. VASP, in r²SCAN+rVV10 without spin, then relaxed each glass's atoms and volume at 0 K. Springs kept the hot anions from pairing. So fast a quench leaves more disorder than a real glass has, and the composition may really crystallise or unmix.", "cells": 6, "density": {"method": "The volume that VASP's r²SCAN+rVV10 gave after the learned potential's quench.", "known_error": "It was 4% from the measured density (root mean square) in 45 oxide glasses and dense films.", "g_per_cm3": 7.39}, "thermal_conductivity": {"method": "Calculated by the harmonic theory of Allen and Feldman, in r²SCAN+rVV10 without spin, by our plane-wave PAW DFT code. That relaxed each cell's atoms again at its volume, to 0.003 eV/Å, and found its force constants by perturbation theory, at 500 eV and Γ. They were interpolated to 4×4×4 wavevectors, with the long-ranged forces of the Born charges. A mode's diffusivity sums its couplings to the others by the heat flux, and we gave that sum's delta function a Gaussian's standard deviation of 0.86 to 0.91 meV, which is four spacings of the lower half of the modes. The modes have Bose–Einstein statistics, and the structure is frozen at every temperature. Anharmonicity, the long free paths of sound waves, any electrons' heat and a film's interfaces are left out.", "known_error": "It usually reads low, and it failed its check on films. For about 55 bulk oxide glasses at room temperature, it gave a median 0.8 of the measured value, and 0.65 to 1.1 for eight in ten. About a quarter of those were measured as diffusivities, which we multiplied by our own heat capacities. For 19 oxide and nitride films the median was 0.8 too, but that range was 0.5 to 1.6, and it predicted the changes between one laboratory's films no better than assuming none. In–Zn and In–Ga–Zn oxides read 0.45 to 0.75, and no oxide of Hf or Zr could be checked. Other temperatures are nearly unchecked, and the cold values can be much lower still, as Si₃N₄'s was at 100 K.", "numerical_tests": "In tests on three to fourteen oxide cells each, other k-points, a higher cutoff or HSE06 moved the value at 300 K by under 2%. Twice the atoms moved Al₂O₃'s by 2%, and SiO₂'s by −1 ± 8%. VASP's force constants, with our own sum, agreed within 3% in two cells.", "cautions": ["Some of these results are doubtful; see the notes after them."], "at_300_k_w_per_m_k": 0.574, "its_standard_error_over_the_cells": 0.008, "by_cell_at_300_k_w_per_m_k": {"1": 0.557, "2": 0.547, "3": 0.568, "4": 0.584, "5": 0.593, "6": 0.595}, "thermal_diffusivity_at_300_k_mm2_per_s": 0.279, "by_temperature_w_per_m_k": {"100 K": 0.333, "150 K": 0.426, "200 K": 0.493, "250 K": 0.541, "300 K": 0.574, "400 K": 0.615, "500 K": 0.637, "600 K": 0.65}, "notes_on_the_results": {"cautions": ["In cells 1 and 6, some interpolated modes away from Γ are imaginary, and are left out."]}}, "minimum_thermal_conductivity": {"method": "Cahill and Pohl's formula, for comparison, with the speeds of sound from Voigt's averages of VASP's r²SCAN+rVV10 elastic constants. For those a learned potential proposed how the ions follow a strain.", "known_error": "For about 75 oxides and nitrides, the value at 300 K was a median 1.0 times the measured one, and 0.7 to 1.6 for eight in ten. Such cells' Young's moduli average about a fifth under the measured ones, so the speeds are probably a tenth low.", "longitudinal_and_transverse_speeds_km_per_s": [3.91, 2.0], "at_300_k_w_per_m_k": 0.65, "at_high_temperature_w_per_m_k": 0.69}, "thermodynamics": {"method": "Our harmonic sums over the same r²SCAN+rVV10 modes of our DFT code, at constant volume.", "known_error": "They weren't checked against measurements. They leave out anharmonicity, expansion, the glass transition and the configurational entropy.", "heat_capacity_j_per_g_k": {"100 K": 0.14, "150 K": 0.192, "200 K": 0.23, "250 K": 0.258, "300 K": 0.278, "400 K": 0.303, "500 K": 0.316, "600 K": 0.325}, "vibrational_entropy_at_300_k_j_per_k_and_mole_of_atoms": 25.0, "zero_point_energy_mev_per_atom": 57.8}, "vibrations": {"method": "Our sums over the same harmonic r²SCAN+rVV10 modes and Allen–Feldman diffusivities of our DFT code, with the cells pooled. A participation ratio is 1 where all atoms share a mode's energy equally.", "known_error": "They weren't checked against measurements. In four cells of various glasses, VASP's wavenumbers agreed within about 5 cm⁻¹ (root mean square). So small a cell describes the lowest band poorly, and overstates a localised mode's participation ratio.", "columns": ["per cent of the modes", "their mean diffusivity in mm²/s", "per cent of the conductivity at 300 K", "their mean participation ratio at Γ", "per cent of the infrared intensity at Γ, by the Born charges of every cell"], "by_wavenumber_per_cm": {"0 to 50": [4.4, 0.557, 10.9, 0.19, 0.4], "50 to 100": [13.4, 0.382, 22.5, 0.25, 1.4], "100 to 150": [12.3, 0.301, 16.0, 0.29, 2.6], "150 to 200": [9.3, 0.208, 8.1, 0.31, 3.3], "200 to 250": [7.9, 0.177, 5.7, 0.3, 4.6], "250 to 300": [6.6, 0.211, 5.4, 0.28, 11.4], "300 to 350": [6.5, 0.261, 6.2, 0.29, 15.5], "350 to 400": [6.2, 0.271, 5.8, 0.26, 12.3], "400 to 450": [6.1, 0.251, 4.9, 0.24, 11.9], "450 to 500": [5.7, 0.241, 4.0, 0.22, 9.4], "500 to 550": [5.4, 0.244, 3.5, 0.2, 8.9], "550 to 600": [5.1, 0.238, 3.0, 0.2, 8.7], "600 to 650": [3.1, 0.257, 1.8, 0.19, 3.9], "650 to 700": [2.6, 0.236, 1.2, 0.2, 2.6], "700 to 750": [2.9, 0.128, 0.7, 0.15, 1.4], "750 to 800": [2.0, 0.067, 0.2, 0.08, 1.5], "800 to 850": [0.4, 0.027, 0.0, 0.04, 0.3]}}, "dielectric_response": {"method": "Perturbation theory in r²SCAN+rVV10 by our DFT code, on a shifted 2×2×2 mesh, with the ions' part from the harmonic modes at Γ. One soft mode can dominate that part in a cell, so these are medians over every cell.", "known_error": "These weren't themselves checked against measurements. In 356 oxide cells both constants were a median 2% above those of a method in VASP, whose static constant erred by about 25% against measured oxides. That one was 1.6 to 1.8 times too high for five of nine films with much La or Zr, and only 0.4 to 0.6 of the four highest measured constants, those of Nb₂O₅, SrTa₂O₆, LaLuO₃ and a bismuth borate.", "electronic_dielectric_constant": 3.75, "static_dielectric_constant": 16.9, "mean_born_charges_e": {"Ba": 2.77, "Hf": 4.53, "O": -2.39}}, "run_times": ["r²SCAN+rVV10 relaxation, perturbation theory with a field and Allen–Feldman sums in our DFT code, 6 runs (99 to 102 atoms): 939 to 1,175 s each on 16 vCPUs (AMD EPYC)."]}